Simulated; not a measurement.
{"formula": "AgMgAsO4", "space_group": "I-4", "property": "Pockels effect", "method": {"name": "r²SCAN perturbation theory for χ⁽²⁾, the Raman tensors, the Born charges and the vibrations at Γ, in a clamped cell at 0 K and at low optical frequency", "program": "The DFT code, with our own scripts for combining those by Veithen, Gonze and Ghosez's formula", "known_error": "In our tests on ten bulk crystals with gaps over 1.5 eV in r²SCAN, a main entry was typically 16% from the measured one and 0.6 to 1.3 times it, but three or four times off against films of AlN and GaN, and other entries were rougher."}, "notes": ["r is in Voigt's notation, with x, y and z along a, b and c. Symmetry gives the entries that aren't listed, and all change sign in the inverted crystal.", "Each largest value is over all polarisations of the light and directions of the field. The field's sense, which isn't given, is the one that makes r positive, and its parts' signs follow that.", "A field E changes the refractive index n by −n³rE/2.", "The remaining notes are on the crystal's structure and ground state.", "r²SCAN puts Cu's and Ag's filled d levels too high, so such a compound's gap is typically 0.8 to 1.5 eV too narrow, and can close."], "values": {"largest_r_pm_per_V": 3.69, "largest_n3r_pm_per_V": 17.7, "largest_n3r_over_the_permittivity_along_the_field_pm_per_V": 2.34, "of_the_largest_r": {"light_polarised": "at θ = 90° from z and φ = −7° from x", "field": "along c", "electrons_part_pm_per_V": 0.31, "ions_part_pm_per_V": 3.37, "clamped_permittivity_along_the_field": 7.78, "vibrations_that_give_most": [{"frequency_cm-1": 69, "part_pm_per_V": 2.98, "kinetic_energy": "60% on Ag, 17% on O and 16% on As"}, {"frequency_cm-1": 299, "part_pm_per_V": 0.53, "kinetic_energy": "51% on O and 49% on Mg"}]}, "of_the_largest_n3r_over_the_permittivity": {"light_polarised": "at θ = 67° from z and φ = −7° from x", "field": "at θ = 44° from z and φ = −11° from x", "refractive_index": 1.69, "r_pm_per_V": 3.25, "electrons_part_pm_per_V": 0.35, "ions_part_pm_per_V": 2.9, "clamped_permittivity_along_the_field": 6.7, "vibrations_that_give_most": [{"frequency_cm-1": 69, "part_pm_per_V": 1.82, "kinetic_energy": "60% on Ag, 17% on O and 16% on As"}, {"frequency_cm-1": 89, "part_pm_per_V": 0.53, "kinetic_energy": "47% on Ag, 34% on O and 18% on As"}]}, "r_pm_per_V": {"r13": 3.57, "r51": 1.91, "r63": -0.9, "r41": -0.6}, "electrons_parts_pm_per_V": {"r13": 0.24, "r51": 0.24, "r63": -0.31, "r41": -0.31}, "ions_parts_pm_per_V": {"r13": 3.33, "r51": 1.67, "r63": -0.59, "r41": -0.29}, "refractive_indices_for_light_polarised": {"across c": 1.688, "along c": 1.699}}, "structure": {"cell": {"a": 5.25, "c": 7.857}, "sites": [["Ag", "2a", 0, 0, 0], ["Mg", "2b", 0, 0, 0.5], ["As", "2c", 0, 0.5, 0.25], ["O", "8g", 0.1494, 0.2806, 0.3713]], "relaxed_in": "r²SCAN", "starting_structure": "a calculated one from the Alexandria database"}, "ground_state": {"method": "r²SCAN", "program": "dft", "energy_above_hull_meV_per_atom": 55, "magnetic_order": "none"}, "notes_on_the_results": {"notes": ["The electrons' response keeps r²SCAN's own gap, which is about 2.2 eV on its k-mesh, though a mesh can miss the band edges. The cell is clamped, as above its acoustic resonances, so the part that a piezoelectric strain adds is left out.", "The product n³r is largest for about the same light and field as r."]}, "run_times": {"this_property": ["r²SCAN DFPT Raman tensors and χ⁽²⁾ with their ground state (7 atoms, 5×5×5 k-mesh, further k-points of its own for the field's response): 47 s on 16 vCPUs (AMD EPYC).", "r²SCAN DFPT Γ-point phonons, permittivity and Born charges with their ground state (7 atoms, 5×5×5 k-mesh, further k-points of its own for the field's response): 15 s on 16 vCPUs (AMD EPYC).", "Together these used 17 vCPU-minutes."]}}